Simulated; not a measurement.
{"formula": "Sr2InTaO6", "space_group": "C2/m", "property": "electronic permittivity and Born charges", "method": {"name": "HSE06 perturbation theory, with the ions held, on the structure from r²SCAN", "program": "dft", "known_error": "In our tests of HSE06 on 19 crystals without moments, the electronic permittivity was typically 2% from the measured one, and at worst 35% too low."}, "notes": ["The indices and the reflectance, at normal incidence, hold well below the gap and above the vibrations, and the polarisability is by Clausius and Mossotti's relation. A single permittivity is a mean over directions, and the single index and the reflectance follow from the mean electronic permittivity. The principal indices are listed lowest first, and the birefringence is their spread.", "Tensors have x along a and y in the plane of a and b, and a Born tensor is that of the atom at its site's listed position, with a row for each direction of the field. An element's sites are numbered in the structure's order.", "The structure's stability wasn't tested in HSE06.", "The values leave out spin–orbit coupling.", "The remaining notes are on the crystal's structure and ground state.", "In a wide-gap oxide of Ti, V, Nb, Ta, Mo or W, the gap in r²SCAN is typically 0 to 15% below the measured edge of absorption, by our tests."], "structure": {"cell": {"a": 9.923, "b": 5.746, "c": 5.785, "beta": 125.39}, "sites": [["Sr", "4i", 0.2495, 0, 0.7412], ["In", "2a", 0, 0, 0], ["Ta", "2d", 0, 0.5, 0.5], ["O", "4i", 0.261, 0, 0.1848], ["O", "8j", 0.0415, 0.2585, 0.3029]], "relaxed_in": "r²SCAN", "starting_structure": "a calculated one from the Materials Project"}, "values": {"electronic_permittivity": 3.92, "refractive_index": 1.98, "principal_refractive_indices": [1.973, 1.978, 1.99], "birefringence": 0.017, "reflectance_below_the_gap": 0.108, "electronic_polarisability_Å3_per_formula_unit": 15.8, "electronic_permittivity_tensor": [[3.93, 0, -0.02], [0, 3.89, 0], [-0.02, 0, 3.94]], "born_charges_e": [{"site": "Sr", "mean": 2.52, "tensor": [[2.5, 0, -0.03], [0, 2.51, 0], [-0.14, 0, 2.55]]}, {"site": "In", "mean": 3.93, "tensor": [[3.9, 0, -0.31], [0, 3.89, 0], [0.33, 0, 4.0]]}, {"site": "Ta", "mean": 6.46, "tensor": [[6.6, 0, 0.25], [0, 6.36, 0], [-0.29, 0, 6.42]]}, {"site": "O1", "mean": -2.57, "tensor": [[-2.96, 0, -1.09], [0, -1.74, 0], [-1.04, 0, -3.02]]}, {"site": "O2", "mean": -2.57, "tensor": [[-2.4, 0.76, 0.57], [0.83, -2.94, -0.77], [0.58, -0.77, -2.37]]}]}, "ground_state": {"method": "r²SCAN", "program": "dft", "energy_above_hull_meV_per_atom": 0, "magnetic_order": "none"}, "run_times": {"this_property": ["HSE06 single point (10 atoms, 16 k-points): 7 s on 16 vCPUs (AMD EPYC).", "HSE06 DFPT permittivity and Born charges with their ground state, 2 runs (10 atoms): 2.0 min (16 k-points) and 3.8 min (4×4×4 k-mesh) on 16 vCPUs (AMD EPYC).", "Together these used 94 vCPU-minutes."]}}